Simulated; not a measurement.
{"formula": "Rb2BaNpO5", "space_group": "Immm", "property": "magnetic ordering temperature, exchange couplings and magnons", "method": {"name": "r²SCAN+U (U = 1 eV on Np) fit to collinear orders' energies, with a classical Monte Carlo", "program": "The DFT code and UppASD 6.0.2", "known_error": "Our tests had too few crystals with such spins to give its error."}, "notes": ["The couplings are from the energies of collinear orders, with the relaxed crystal held. 16 runs were made, in cells of up to 36 atoms. The k-meshes have 15 to 36 points.", "The Curie–Weiss temperature is much rougher than an ordering temperature, and can have the wrong sign where couplings compete.", "With the same couplings, quantum spins S would have mean-field and Curie–Weiss temperatures (S + 1)/S times as large as these classical ones.", "With a U the couplings and magnons may still be too strong. Classical spins order too low, which can hide that in the temperature.", "The remaining notes are on the crystal's structure and ground state.", "The ground state's moments on neptunium are the spins alone, without the orbital moments that spin–orbit coupling brings. The real moments on neptunium, and their order, may be quite different, or they may vanish.", "With spin–orbit coupling a gap in r²SCAN+U is usually too narrow, so it needn't be nearer the real one than the gap without.", "r²SCAN+U can choose the wrong magnetic order, or give one to a crystal that really has none."], "caution": "Some of these results are doubtful; see the notes after them.", "structure": {"cell": {"a": 4.274, "b": 6.085, "c": 13.387}, "sites": [["Rb", "4i", 0, 0, 0.2795], ["Ba", "2b", 0, 0.5, 0.5], ["Np", "2d", 0.5, 0, 0.5], ["O", "2c", 0.5, 0.5, 0], ["O", "8l", 0, 0.2597, 0.1046]], "relaxed_in": "r²SCAN+U (U = 1 eV on Np)", "starting_structure": "a calculated one from the Alexandria database"}, "values": {"neel_temperature_K": null}, "ground_state": {"method": "r²SCAN+U", "program": "dft", "energy_above_hull_meV_per_atom": 4, "magnetic_order": "antiferromagnetic"}, "notes_on_the_results": {"notes": ["Because of the f moments of Np, none of the figures below is given as a value.", "They are fitted to E = −Σ J e·e over pairs of unit vectors, so a positive J favours parallel spins. There are 5 couplings, out to 8.5 Å, which take in those of longer bonds. The fit misses the energies by 0.00 meV per spin, where those energies span 6.3 meV per spin. The spins are Np 1.0 μB, by the orders' net moments. Spin–orbit coupling is left out, and the functional describes the f moments of Np badly, so what follows may be far from the truth.", "The chief couplings in meV, each with the first atom's number of such neighbours and how their spins lie: Np–Np −3.01 (2 at 4.27 Å, opposed), −0.13 (2 at 6.09 Å, opposed), −0.01 (4 at 7.44 Å, parallel), +0.01 (8 at 7.66 Å, half opposed), −0.01 (2 at 8.55 Å, parallel).", "All of one atom's couplings add up to: Np +6.23 meV. In such a sum each counts as positive where it favours this order. In the model, parallel spins lie 6.2 meV per spin above this order, with the structure held.", "In the model this order is stable against every small turn, so no spiral, canting or other order lies lower.", "In a classical Monte Carlo (UppASD) it orders at 4.3 K, against 24 K in mean field. In one direction its order has next to no stiffness, since its layers or chains are hardly coupled or since couplings cancel, and a lone layer or chain of such spins never quite orders. So the Monte Carlo's figure is only an estimate: the temperature at which the order spreads across the finite sample that was simulated, or across one of its layers. Whether and where the real crystal orders would depend on its anisotropy and on quantum fluctuations, which are left out. The Curie–Weiss temperature is −24 K for these classical spins.", "Magnons, by UppASD's linear spin-wave theory without anisotropy: their band is 12 meV wide, and long waves travel at 7.9 km/s in the fastest direction. The long waves' speed in the slowest direction couldn't be settled."]}, "run_times": {"this_property": ["r²SCAN+U single point, 8 runs (18 atoms, spin-polarised): from 50 s (3×3×3 k-mesh) to 85 s (24 k-points) on 4 vCPUs (Intel Xeon), summing to 8.7 min.", "r²SCAN+U single point, 8 runs (36 atoms, spin-polarised): from 34 s (18 k-points) to 78 s (24 k-points) on 16 vCPUs (Intel Xeon), summing to 7.0 min.", "UppASD, classical Heisenberg Monte Carlo temperature scan with the model's ground state and spin waves (2 spins and 18 couplings per cell, supercells of some thousands of spins): 33 s on 16 vCPUs (AMD EPYC).", "Together these used 2.6 vCPU-hours."]}}